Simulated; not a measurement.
{"formula": "PuNF", "space_group": "P4/nmm", "property": "orbital make-up of the electronic states", "method": {"name": "r²SCAN, with Löwdin's projections of the states", "program": "our DFT code", "known_error": "In our tests on 61 crystals, our DFT code and VASP agreed within 0.05 eV on a centre and 1 point on a share nine times in ten, but another choice of orbitals often changes a share by 10 to 60% of itself, and typically moves a centre by 0.1 eV, or by 0.3 for an early metal's d and 0.7 for a metal's p."}, "notes": ["Our DFT code projects the states on free atoms' orbitals, made orthogonal by Löwdin's method, and our own script averages over energy, so counts and shares are approximate.", "A shell's centre is the mean energy of the middle 80% of its filled states, over all its element's atoms, and its marks are the means around their 10% and 90% points. Its count includes its share of the bonds, so a formally empty shell has one too.", "What a shell has below the lowest energy that is counted, as in the 2s bands of N, O and F, is left out, so its count can be short.", "Energies are from the valence-band top, and states are counted down to −12 eV. A shell may have gaps between its marks, so its centre is a mean and needn't be a level. Weight in a distant band can pull a mark far out, and the centre too.", "In reality the 5f states of Pu are much changed by spin–orbit coupling and by correlation, which are left out, so their figures are only a rough guide.", "The shares of the highest filled and the lowest empty state are means over any states that are degenerate with them. Those within 0.3 eV can differ, since a flatter band nearby can outweigh that state.", "The rest of the states lies in shells that aren't named, such as most elements' outer s, or in no orbital, as between the atoms. Most metals' empty p shells aren't projected on, so their neighbours' counts and shares take in part of that weight.", "The d shell of Pu is wide enough to take in part of the neighbours' states, so its weight in the filled states can be too high.", "The remaining notes are on the crystal's structure and ground state.", "A partly filled 5f shell has several states in r²SCAN, and a calculation can end in one that is up to 0.1 eV per atom above the lowest, with another gap and another ranking of the magnetic orders.", "r²SCAN puts the filled 5f levels of plutonium too high and the empty ones too low, so the real gap may be much wider than r²SCAN's, as it was by 1.5 to 2 eV in our tests of three dioxides.", "r²SCAN can choose the wrong magnetic order, or give one to a crystal that really has none."], "caution": "The crystal's structure or ground state is in some doubt; see the notes after the results.", "structure": {"origin_choice": 2, "cell": {"a": 3.871, "c": 5.681}, "sites": [["Pu", "2c", 0.25, 0.25, 0.2037], ["N", "2a", 0.75, 0.25, 0], ["F", "2b", 0.75, 0.25, 0.5]], "relaxed_in": "r²SCAN", "starting_structure": "a guess, made by putting other elements into another crystal's structure, and relaxing or resizing it with learned potentials"}, "values": {"filled_shells": {"Pu 6d": {"electrons_per_atom": 1.4, "centre_eV": -3.95, "lower_mark_eV": -6.7, "upper_mark_eV": -1.6}, "Pu 5f": {"electrons_per_atom": 4.9, "centre_eV": -1.45, "lower_mark_eV": -3.2, "upper_mark_eV": -0.6}, "N 2p": {"electrons_per_atom": 3.7, "centre_eV": -2.85, "lower_mark_eV": -3.9, "upper_mark_eV": -1.3}, "F 2p": {"electrons_per_atom": 5.5, "centre_eV": -6.12, "lower_mark_eV": -6.9, "upper_mark_eV": -4.9}}, "shares_within_0.3_eV_of_the_valence_band_top_percent": {"Pu 5f": 78, "N 2p": 18, "Pu 6d": 2, "the rest": 2}, "shares_within_0.3_eV_of_the_conduction_band_bottom_percent": {"Pu 5f": 90, "N 2p": 3, "Pu 6d": 3, "F 2p": 1, "the rest": 2}, "shares_of_the_highest_filled_state_percent": {"Pu 5f": 81, "N 2p": 16, "Pu 6d": 1, "the rest": 1}, "shares_of_the_lowest_empty_state_percent": {"Pu 5f": 96, "Pu 6d": 1, "the rest": 3}, "other_spins_edge_below_the_valence_band_top_eV": 1.12, "other_spins_edge_above_the_conduction_band_bottom_eV": 1.11, "top_and_bottom_have_opposite_spins": false}, "ground_state": {"method": "r²SCAN", "program": "our DFT code", "energy_above_hull_meV_per_atom": null, "magnetic_order": "ferromagnetic"}, "notes_on_the_results": {"notes": ["The remaining notes are on the crystal's structure and ground state.", "The ground state's moments on plutonium are the spins alone, without the orbital moments that spin–orbit coupling brings. The real moments on plutonium, and their order, may be quite different, or they may vanish.", "The f electrons can settle in several states here, and a plain start needn't reach the lowest. So after a first relaxation and search of the magnetic orders, our DFT code searched for it, on coarse settings and with no symmetry imposed. The r²SCAN structure and order were then found again, starting from that search's orbitals, which may have less symmetry than the structure that is given. A lower state may still exist, as in a larger cell. The crystal isn't compared with competing phases, since their orbitals weren't searched in that way. The ground state wasn't run with spin–orbit coupling, since such a run can't be started from chosen orbitals here."]}, "run_times": {"this_property": ["Our DFT code, r²SCAN single point with density of states (6 atoms, 320 k-points, 1,960-point k-mesh for the density of states, spin-polarised): 5.7 min on 4 vCPUs (Intel Xeon)."]}}